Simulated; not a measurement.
{"formula": "CaIn5O8", "space_group": "F-43m", "property": "surface energy and work function", "of": {"face": "(1 0 0)", "termination": "half a plane of In, with 2 O at 1.03 Å beneath it as cut"}, "method": {"name": "r²SCAN on a slab", "program": "dft", "known_error": "In our r²SCAN tests, work functions were 0.2 eV too low on average and up to 0.7 (37 faces of 16 crystals), and five elements' mean surface energies within 21% of measurement; compounds' are untested."}, "notes": ["The surface stress is rough: in our test on one face of a metal, it went from 0.8 to 1.9 N/m with the mesh and the thickness.", "The cut leaves half of one plane on each side, and a face that ends in a whole plane can have very different values.", "The cut breaks 13.9 In–O (2.18 Å) bonds per nm², for the two new faces together.", "The slab is bare and stoichiometric. A learned potential (PET-OMat) chose its cut and starting positions, from which r²SCAN relaxed it. A reconstruction may have been missed, and no other thickness was tried."], "structure": {"cell": {"a": 9.276}, "sites": [["Ca", "4a", 0, 0, 0], ["In", "4c", 0.25, 0.25, 0.25], ["In", "16e", 0.6262, 0.6262, 0.6262], ["O", "16e", 0.386, 0.386, 0.386], ["O", "16e", 0.8608, 0.8608, 0.8608]], "relaxed_in": "r²SCAN", "starting_structure": "a calculated one from the Alexandria database", "slab": {"atoms": 84, "thickness_A": 13.9, "surface_cell": {"a": 9.28, "b": 9.28, "gamma": 90.0}}}, "values": {"surface_energy_J_per_m2": 0.72, "work_function_eV": 3.82, "tensile_surface_stress_averaged_over_directions_N_per_m": 0.9, "outer_atoms_move_out_from_slab_middle_A": {"In": 0.05}}, "ground_state": {"method": "r²SCAN", "program": "dft", "energy_above_hull_meV_per_atom": 56, "magnetic_order": "none"}, "notes_on_the_results": {"notes": ["The remaining notes are on the crystal's structure and ground state.", "The ground state's Fermi level lies about 2.3 eV above a gap of about 1.2 eV, with 1 electron between them for every 14 atoms, and about 0.7 eV below a gap of about 0.4 eV, with 1 hole between them for every 14 atoms."]}, "run_times": {"this_property": ["The learned potential PET-OMat, first guess at the structure, which DFT may not use (14 atoms): 11 s on 4 vCPUs (Intel Xeon).", "The learned potential PET-OMat, screening and relaxations of candidate slabs, 3 runs (at most 112 atoms): from 2.2 min (1 face) to 7.0 min (7 faces) on 16 vCPUs (AMD EPYC), summing to 13 min.", "r²SCAN relaxation in a fixed cell, 5 runs (cell with vacuum): from 15 s (28 atoms, 36 k-points, 4 steps) to 1.8 min (56 atoms, 24 k-points, 5 steps) on 16 vCPUs (AMD EPYC), summing to 6.5 min.", "r²SCAN single point, 6 runs: from 17 s (28 atoms, 81 k-points, cell with vacuum) to 2.6 min (28 atoms, 585 k-points) on 16 vCPUs (AMD EPYC), summing to 10 min.", "r²SCAN single point, 2 runs (14 atoms): 2.1 min (1,053 k-points) and 4.0 min (1,080 k-points) on 4 vCPUs (AMD EPYC).", "r²SCAN single point (28 atoms, 504 k-points): 2.9 min on 4 vCPUs (Intel Xeon 6975P-C).", "r²SCAN single point with band energies, 3 runs (cell with vacuum): from 19 s (28 atoms, 81 k-points, bands at 7 k-points) to 1.9 min (56 atoms, 54 k-points, bands at 14 k-points) on 16 vCPUs (AMD EPYC), summing to 3.9 min.", "Together these used 9.6 vCPU-hours.", "These runs were for 5 cuts of its faces together."]}}